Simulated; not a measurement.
{"formula": "Ag3MoO3F3", "space_group": "R3", "property": "band gap", "method": {"name": "HSE06, without phonons or spin–orbit coupling, but for the values that name the coupling", "program": "dft", "known_error": "In our tests on 25 oxides of early transition metals to which it gave 2 to 4 eV, HSE06 missed the measured gap, mostly an edge of absorption, by 0.4 eV on average, and was usually too wide."}, "notes": ["HSE06's band edges were sought on its k-mesh, at points where the ground state's bands lie at or near their edges, and where its own levels pointed to a narrower gap. So a place that symmetry doesn't fix is usually taken from those bands, and is only rough.", "Coordinates of k are in the reciprocal axes of the conventional cell."], "values": {"band_gap_eV": 3.32, "gap_type": "indirect", "valence_top_at": "near k = (0.65, −0.35, 0.55)", "conduction_bottom_at": "near k = (0, 0, 0.75)", "least_direct_gap_eV": 3.64, "least_direct_gap_at": "zone-boundary point k = (0, 0, 1.5)", "band_gap_with_spin_orbit_eV": 3.24}, "structure": {"cell": {"a": 5.918, "c": 13.725}, "sites": [["Ag", "3a", 0, 0, 0], ["Ag", "3a", 0, 0, 0.2258], ["Ag", "3a", 0, 0, 0.4858], ["Mo", "3a", 0, 0, 0.7522], ["O", "9b", 0.0285, 0.2842, 0.8062], ["F", "9b", 0.0928, 0.6929, 0.313]], "relaxed_in": "r²SCAN", "starting_structure": "a calculated one from the Open Quantum Materials Database"}, "ground_state": {"method": "r²SCAN", "program": "dft", "energy_above_hull_meV_per_atom": 0, "band_gap_eV": 2.13, "magnetic_order": "none"}, "notes_on_the_results": {"notes": ["The gap with spin–orbit coupling is HSE06's, less the 0.08 eV that the coupling takes from the gap in r²SCAN on this structure."]}, "run_times": {"this_property": ["HSE06 single point with band energies (10 atoms, 4×4×4 k-mesh, bands at 3 k-points): 28 s on 16 vCPUs (Intel Xeon).", "r²SCAN+SOC single point with band energies (10 atoms, 4×4×4 k-mesh, with a search for the band edges over many further k-points): 15 s on 16 vCPUs (AMD EPYC).", "Together these used 11 vCPU-minutes.", "Of these, the runs added for a study of the band edges with spin–orbit coupling (methods run: r²SCAN+SOC) used 4.0 vCPU-minutes.", "A calculation may also rest on runs that weren't added for it."]}}